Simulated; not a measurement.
{"film": "RuAl", "face": "RuAl(110)", "precursor": "Ru(Me-amd)2(CO)2", "co_reactants": ["Al(CH3)2Cl", "H2"], "abbreviations": {"HMe-amd": "N,N'-dimethylacetamidine, C4H10N2", "Me-amd": "N,N'-dimethylacetamidinate, C4H9N2"}, "about": "A calculated cycle of thermal atomic layer deposition (ALD), in growth on one face of the film itself, so it says nothing of nucleation on another material. Its values are calculated, and use a measurement only where they say so. The precursor and the process may never have been tried, and volatility wasn't calculated. * marks an adsorbed species, (g) a gas and (s) a solid. Formulas show which atoms are joined, and no multiple bonds.", "caveat": "In rev-vdW-DF2's tests of this slab with Cl, CO and an adatom, a finer k-mesh than the energies' moved an energy of adsorption by up to 0.007 eV (0.4%), a wider cell (where the site was the same) by 0.01 eV (0.6%), and more held layers by 0.05 eV (2.7%), where the percentages are of those energies' mean size. The clean slab has no moment in rev-vdW-DF2, but r²SCAN+rVV10 has a magnetic state that is 1 meV an atom lower, which isn't used.", "series": ["Thermal ALD on RuAl(110) with Al(CH3)2Cl and then H2, in which the metal's precursor changes", "Thermal ALD on RuAl(110) from Ru(Me-amd)2(CO)2, in which the co-reactant changes", "Thermal ALD from Ru(Me-amd)2(CO)2 and Al(CH3)2Cl and then H2, in which the film or its face changes"], "conditions": "Ru(Me-amd)2(CO)2 at 10 Pa for 2 s, then Al(CH3)2Cl at 100 Pa for 10 s, then H2 at 100 Pa for 10 s, each followed by 5 s in vacuum. Single Al(CH3)2Cl units are in equilibrium with larger molecules, which are taken to land as such units with no barrier.", "method": {"slab": "The slab was cut from the crystal at rev-vdW-DF2's lattice (a = 2.993 Å), and is 6.3 Å thick, with its lowest 50% of atoms held and Al and Ru outermost. In rev-vdW-DF2 its surface energy is 42% above that of the lowest face that was tried, (100), at chemical potentials midway between those of the film's equilibria with its two neighbouring solids.", "dft": "Plane-wave PAW DFT in our DFT code. Each adsorbed fragment and each step was calculated alone on a slab about 11 to 14 Å wide. Learned potentials proposed poses and paths, and rev-vdW-DF2 gave the structures and the adsorbates' harmonic vibrations. r²SCAN+rVV10, optB88-vdW and RPBE are single points on those. optB88-vdW is close kin to rev-vdW-DF2, so their agreement shows little. RPBE has no dispersion, and can leave a molecule unbound on those structures, which acts as a false barrier to its landing, so its kinetics means little for bulky precursors. r²SCAN+rVV10 would make this slab a magnet, so for states with a moment it ran without spin, and rev-vdW-DF2's change with spin was added. ", "network": "The steps were listed by rule: the loss of each ligand, the scissions of small fragments, chosen transfers of H and of ligands, and the ways to volatile products. A step outside that list may be faster. A metal complex or silane that any of our cycles doses is taken only in the pose in which it lands, even where a step makes it on the face. Some have a form that is lower by 0.2 to about 2 eV, so such a step can be far too slow. A larger ligand breaks down only by the one or two routes that a rough search with the learned potential PET-MAD found easiest, and takes H in one order. That choice matters: for one Ru precursor, adding other cycles' carbon fragments cut the growth 7 to 600 times, and the precursor's own deposition thousands of times. The co-reactant by itself runs on all this cycle's steps, which depend on the precursor's ligands, so its own deposit, and whether growth counts as self-limited, can differ greatly between cycles on one face.", "rates": "Harmonic transition-state theory, on the adsorbates' own modes less a saddle's lowest, with those under 50 cm⁻¹ raised to that, and ideal gases with their full entropy. There's no tunnelling, and equivalent paths count once. Diffusion and a molecule's landing in its adsorbed state are assumed to have no barrier. An atom joins or leaves a solid, with no barrier, as a bare adatom. On a flat face a lone one usually lies well above the solid, so the last ligand may leave more easily at a real step or island. A metal atom can also do so with one of the face's O, as at a kink, and in a further run with one halogen. Either can give etching, which may or may not be real. Where DFT's layers of a compound film's own elements, or of Al or Zn, gather into islands, atoms also pass straight between those and the solids, which can speed etching as well as growth, though a step's values are a lone adatom's. Other atoms first have to leave theirs.", "simulation": "Our own mean-field rate equations, with 15 sites a nm² and nothing fitted to measurements, ran from the clean face for up to 100 cycles. Residues can go on building up for thousands, so even a growth that isn't marked as still changing may later fall, or stop. By-products never return, one with a metal, Si or B but no C or H leaves no faster than its vapour pressure in that functional allows (where it isn't also a reactant, and the calculated solids and 100 Pa of O2 can make it up; RPBE's is often many powers of ten above the others', and can give false etching), and the face keeps its structure. In a cycle, residues stay on top and block the face, and a solid that their chemical potentials favour is only noted. The precursor was also run by itself, on the steps that all its cycles on this face share, and once more with its metal's carbides, nitrides, oxides and phosphides free to grow and one atomic layer of the film within reach. Any carbon of its own can also become graphite, with no barrier, in a third such run, and in no other. In those three its own O, and its N except on a nitride, are crowded as its other fragments are. No other solid has a surface of its own, so the model can miss the growth of an oxide that ends a real window. The cycles ended sooner only where they repeated exactly, or were very slow to integrate. Any others are marked as still changing if their deposit varied by over 5% plus 0.005 atoms a nm² in the last 30, unless they swing. A swing's mean can depend on the time steps. The metal and each calculated compound of the film's two elements can grow, with no barrier to nucleation or to mixing, though a bare metal atom reaches a compound only through its pure solid, and one atomic layer of the earlier film can react in each cycle, or in the whole of a reactant's run by itself. Many windows rest on that depth. Bare foreign adatoms that are under 1e-20 a site name no solid, unless the face also holds islands of them, or bare carbon chains. A gas whose solids weren't calculated is assumed to have another halide's vapour pressure: RuCl3 takes RuI3's. In rev-vdW-DF2 at 300 °C, 37 pairs of one metal's like chlorides, bromides and iodides, of which at least one was under 100 Pa, differed by a mean 0.8 powers of ten (6% of the free energy of vaporisation), and Mo's and Rh's fluorides by up to 4.", "crowding": "A fragment's binding weakens as in DFT's layers of it, or of one with the same two or more atoms other than H, and steeply beyond the densest, which a small cell can make too sharp for a large ligand. Any other, and NH3, is raised by the layer's spreading pressure times its van der Waals footprint, and if it's volatile by at most its binding. Any attraction in DFT's layers is left out, unless single atoms gather into islands. A gas with a calculated vapour pressure counts as volatile above 1e-4 Pa, a sharp switch that can itself start or stop the growth. Only this cycle's own layers lend their curves, so another cycle on this face may crowd the same fragment differently. A molecule that may lie on top of the layer takes almost no room, so one that evaporates slowly can pile up past a layer. A metal complex's saddle is raised as its reactants are, and any other by the mean of its two sides. There are no hydrogen bonds between unlike species, so NH3 and H2O are hindered too much. In 5678 of our rev-vdW-DF2 calculations of a fragment or a saddle in a layer of another, made after this rule was chosen, the mean rise was 0.52 eV, and 0.80 eV by this rule, whose mean error was 0.50 eV (77% of the rises' mean size). 40% of those layers were of O, CO, Cl or F, and 75% on pure metals. A full layer can jam, since a step's products need their whole size in it, which can give a false lack of growth. Growth can be very sensitive to those sizes: making one residue 7% smaller cut one cycle's a hundredfold, and giving fragments that differ only in H their own sizes, in place of one, moved some onsets by over 200 K, in several functionals alike. The model also assumes that H crowds only H, that bare metal atoms crowd only each other, that a co-reactant's own O, N, halogen, Si, B, Al or Zn species crowd only each other (but for O beside a halide or oxide precursor), and that all the rest crowd each other. In DFT's layers those groups do crowd each other. The assumption stands in for a real layer's defects and for reactions on top of it, so the groups' amounts can add up to more than a real face holds. One further run has a single group. Where a layer was calculated in two cells, and its lone fragment binds more strongly in the wider one than in the narrower, that gain is left out, as is any smaller repulsion."}, "checks_against_measurements": ["This model missed our pass mark against published processes (70% of each outcome right, and temperatures within 50 K, better than guessing their median and 75% in order). So did an earlier version, whose cases guided its changes. It ran at its own doses, on flat faces, and is fitted to no case, but wasn't built blind to any. Growth counted, self-limited or not, at any temperature that the paper tried, unless one foreign solid stayed favoured. The figures are rev-vdW-DF2's. Its new cases are too few for a pass. Of 6 processes that grew the metal, it grew it in 3, but all of those are just old cases with one more dose. In 6 that grew an oxide or a nitride, it grew no metal, but nothing else either. For 7 precursors, its temperatures of decomposition were a mean 219 K from the published ones (42% of the absolute temperature; +162 K with its sign), or 120 K (23%; +40 K) if their carbon can become graphite, against 85 K for guessing their median. Many of the published ones are only upper bounds, and one is disputed. On the old cases, which are no test of the changes, it grew the metal in 19 of the 24 that did (RPBE in 4, and rev-vdW-DF2 in 2 if every adsorbate crowds every other), and wrongly in 3 of the 11 that didn't. It was off by 78 K (16%; +58 K) in 18 lowest reported temperatures of growth, against 47 K for guessing, and by 267 K (50%; +255 K) in 8 of decomposition, or 126 K (24%; +37 K) with graphite, against 86 K. Temperatures outside 50 to 650 °C count as those ends, and without graphite 9 of the 15 precursors didn't decompose below 650 °C. Most of the processes that grew the metal burn the ligands of Ru, Rh or Ir, and none confirms the model's growth from a chloride, or of a silicide or an aluminide.", "The model also missed our pass mark on published processes for Co, Cu, Ni, Pt, W and four nitrides, with no silicide or aluminide among them. They were listed beforehand, but the model was then changed after runs on closely related cycles, and a few weren't calculated. In rev-vdW-DF2 it grew the metal in 13 of 15 that did (7 if every adsorbate crowds every other, and 4 in RPBE), though two of those were only a Cu precursor's own decomposition. The count stayed at 13 until more of nitrogen's steps were added, which made it 14, but that came after these results had been seen, so the gain is no test. It grew the metal in just 2 of 12 more that had been set aside as poorer tests. It grew a conducting nitride in 2 of 10 that did, and only from 450 °C. Of 28 that gave an oxide, another nitride or nothing, it wrongly grew the conductor in 11 (4 with that crowding), and nothing in 14. With O₂ or O₃ as the only co-reactant, all 12 processes of Co, Cu, Ni and W really gave oxides, but it gave the metal in 7. It was off by a mean 122 K (23% of the absolute temperature; +89 K with its sign) in 11 lowest reported temperatures of growth, most of all on the nitrides, against 79 K for guessing their median. In 11 temperatures of decomposition, many only bounds and none on Cu or Ni, it was off by 264 K (51%; +264 K), or 135 K (26%; +84 K) with graphite, against 66 K. Those figures count as 650 °C the 2 that didn't grow below that, and the 7 that didn't decompose (1 with graphite).", "Against the tabulated enthalpies of 26 whole reactions of 12 precursors (halides, carbonyls and RuO₄), for each molecule of precursor, the mean absolute error was 1.57 eV (47% of the mean size) in rev-vdW-DF2, 1.59 (47%) in r²SCAN+rVV10, 1.94 (57%) in optB88-vdW and 1.76 (52%) in RPBE. Every one was too far uphill in every method, so the methods' spread doesn't show this error. VASP repeated three of them in all but RPBE, and was a further 0.05 to 0.36 eV uphill (2% to 13% of the error). In rev-vdW-DF2, 93 differences between them of over 0.3 eV (5.1 on average) were 15% off, and 95% had the right sign. So rev-vdW-DF2 missed our pass mark (0.5 eV and 15%). For 3 that burn two precursors' ligands, the mean absolute error was 5.53 eV (8.9% of the mean size) in rev-vdW-DF2, 4.46 (7.1%) in r²SCAN+rVV10, 5.67 (9.1%) in optB88-vdW and 4.88 (7.8%) in RPBE. So rev-vdW-DF2 missed our pass mark (the same).", "Against 15 barriers of small molecules on Ru, Rh, Ir and NiAl, derived from measurements (three are those of functionals that match molecular beams, one of them RPBE), the mean absolute error was 0.41 eV (46% of the mean size) in rev-vdW-DF2, 0.50 (55%) in r²SCAN+rVV10, 0.35 (39%) in optB88-vdW and 0.16 (18%) in RPBE. On average rev-vdW-DF2 put the 7 from the gas 0.56 eV (77%) too low, the 5 splittings on the surface 0.29 eV (31%) too low and the 3 recombinations 0.28 eV (22%) too high. In rev-vdW-DF2, 29 differences between them of over 0.2 eV (0.87 on average) were 58% off, and 86% had the right sign. So rev-vdW-DF2 missed our pass mark (0.2 eV and 25%, with differences under 50% off and 85% right in sign). RPBE met it. Trends between faces are barely tested. No measured case had a halogen, a precursor or a large ligand, or was on Mo or a silicide.", "Against 9 binding energies of H, O and small molecules on Ru, Rh and Ir, derived from measurements, the mean absolute error was 0.33 eV (29% of the mean size) in rev-vdW-DF2, 0.49 (43%) in r²SCAN+rVV10, 0.33 (29%) in optB88-vdW and 0.29 (25%) in RPBE. In rev-vdW-DF2, all of them were too strong. RPBE's error is mostly that of NH₃ and two alkanes, which it binds too weakly or not at all. In rev-vdW-DF2, 7 differences between them of over 0.2 eV (0.61 on average) were 25% off, and 100% had the right sign. So rev-vdW-DF2 missed our pass mark (0.2 eV and 25%, with differences under 50% off and 85% right in sign). Trends between faces are barely tested. No measured case had a halogen, a precursor or a large ligand, or was on Mo or a compound."], "this_network": {"fragments": 106, "steps": {"with a saddle": 160, "with no saddle on their lowest proposed path": 4, "with an estimated top": 7, "dropped, since a fragment of theirs falls apart by itself": 2}, "layers": 22}, "how_steps_are_given": "Each functional's list is the reaction energy and the barrier (electronic, in eV), and log10 of the rate constant per second at 200, 300 and 400 °C. All are for the bare face, and count from reactants that lie apart, so crowding changes them. A rate is the constant times each reactant's coverage, and a landing's is for one site at its dose's pressure. The bonds and the prefactor are rev-vdW-DF2's, and the prefactor goes with the electronic barrier at 300 °C. The lists of fastest steps rank only scissions, chosen transfers and desorption, and not additions or most other reverse steps, which may be faster.", "cycle": {"simulation": "rev-vdW-DF2's at 300 °C", "outcome": "self-limited growth, off the film's composition", "its last cycle's balance for each Ru atom, to two figures, without traces but with side reactions, which an endless supply of gas can make huge": "Ru(Me-amd)2(CO)2(g) + 3 Al(CH3)2Cl(g) → 0.98 RuAl2(s) + 0.99 AlCl3(g) + 1.9 C2H4(g) + 1.6 C2H2(g) + 4 HCN(g) + 2 CO(g) + 4.5 H2(g) + 3.1 CH4(g)", "doubt": "For its gases to leave at 300 °C, the model's crowding has to weaken their binding: C2H2's by at least 1.1 eV. On a real face they may stay, or react in another way.", "route": "One closed route along that cycle's net flows, for one unit of RuAl2. Others run beside it, so its net reaction needn't be the balance. On balance this route takes up no H2.", "net": {"reaction": "Ru(Me-amd)2(CO)2(g) + 3 Al(CH3)2Cl(g) → RuAl2(s) + AlCl3(g) + 2 C2H4(g) + 3 C2H2(g) + 4 HCN(g) + 2 CO(g) + 9 H2(g)", "electronic energy, and free energy at 200, 300 and 400 °C with each gas at 1 bar, in eV": {"rev-vdW-DF2": [17.93, 5.12, 2.95, 0.77], "r²SCAN+rVV10": [19.45, 6.64, 4.47, 2.29], "optB88-vdW": [17.72, 4.91, 2.74, 0.56], "RPBE": [15.75, 2.94, 0.78, -1.41]}, "agreement": "The functionals agree on the sign at 300 °C, where they differ by up to 3.69 eV, or 135% of its mean size.", "by_other_methods": {"about": "Enthalpy at 298 K, partly from measurement. The gases and the solid's free atoms are in each method, in Gaussians, with rev-vdW-DF2's vibrations. The atoms condense by their elements' measured enthalpies of sublimation (CRC Handbook, 2000), and a compound forms from its elements in rev-vdW-DF2. It has no spin–orbit coupling, whose lowering of a heavy atom would put deposition further downhill. No rate or simulation uses it. Against the tabulated enthalpies of 12 reductions of gaseous halides and oxides by H₂, the mean absolute error was 0.46 eV (20% of the mean size) in ωB97M-V, 0.55 (23%) in ωB97M(2) and 0.35 (15%) in CCSD(T). So ωB97M-V missed our pass mark (0.5 eV and 15%). On the 26 reactions by which the slabs' methods were checked, the mean absolute error was 0.72 eV (21% of the mean size) in ωB97M-V, 0.85 (25%) in ωB97M(2) and 0.32 (9.4%) in CCSD(T). On the 3 that burn ligands, the mean absolute error was 1.68 eV (2.7% of the mean size) in ωB97M-V, 1.68 (2.7%) in ωB97M(2) and 0.32 (2.1%) in CCSD(T) (on the 1 that gave a value). No scored case had Rh or Ir.", "enthalpy_at_25_°C_eV": {"CCSD(T)": 13.75, "ωB97M-V": 14.59, "ωB97M(2)": 14.83}}}, "doses": [{"dose": "Ru(Me-amd)2(CO)2", "sum": "3 RuAl2(s) + Ru(Me-amd)2(CO)2(g) → 2 Ru2Al3(s) + 4 HCN(g) + 2 CO(g) + 7 H2(g) + 2 C2*", "steps": [{"step": "Ru(Me-amd)2(CO)2(g) → Ru(Me-amd)2(CO)2*", "rev-vdW-DF2": [-4.29, 0.0, 3.6, 3.6, 3.6], "r²SCAN+rVV10": [-4.88, 0.0, 3.6, 3.6, 3.6], "optB88-vdW": [-4.15, 0.0, 3.6, 3.6, 3.6], "RPBE": [-0.65, 0.0, -2.2, -3.3, -4.1]}, {"step": "Ru(Me-amd)2(CO)2* → Ru(CH3NC(CH3)NCH2)(Me-amd)(CO)2* + H*", "rev-vdW-DF2": [-0.76, 0.3, 10.9, 11.3, 11.5], "r²SCAN+rVV10": [-0.97, 0.3, 11.0, 11.3, 11.6], "optB88-vdW": [-0.6, 0.39, 9.9, 10.5, 10.8], "RPBE": [-0.89, 0.38, 10.1, 10.6, 11.0], "bonds_at_the_saddle": "C–H 1.46 Å", "log10_prefactor": 13.9}, {"step": "Ru(CH3NC(CH3)NCH2)(Me-amd)(CO)2* → Ru(Me-amd)(CO)2* + CH3NC(CH3)NCH2*", "rev-vdW-DF2": [-0.36, 0.88, 3.4, 5.1, 6.3], "r²SCAN+rVV10": [-0.3, 1.06, 1.5, 3.5, 5.0], "optB88-vdW": [-0.39, 0.81, 4.1, 5.7, 6.8], "RPBE": [-0.58, 0.88, 3.4, 5.1, 6.3], "bonds_at_the_saddle": "Ru–N 3.28 Å", "log10_prefactor": 12.8}, {"step": "Ru(Me-amd)(CO)2* → Ru(Me-amd)(CO)* + CO*", "rev-vdW-DF2": [-0.12, 8.6, 9.1, 9.5], "r²SCAN+rVV10": [-0.16, 0.21, 9.9, 10.2, 10.5], "optB88-vdW": [-0.08, 0.35, 8.3, 8.9, 9.4], "RPBE": [-0.18, 0.51, 6.6, 7.5, 8.2], "bonds_at_the_saddle": "Ru–O 2.79 Å", "log10_prefactor": 12.0}, {"step": "Ru(Me-amd)(CO)* → Ru(Me-amd)* + CO*", "rev-vdW-DF2": [-0.11, 0.6, 7.4, 8.5, 9.2], "r²SCAN+rVV10": [-0.06, 0.56, 7.8, 8.8, 9.5], "optB88-vdW": [-0.19, 0.55, 8.0, 8.9, 9.6], "RPBE": [-0.9, 0.55, 7.9, 8.9, 9.6], "bonds_at_the_saddle": "Ru–C 2.77 Å", "log10_prefactor": 13.7}, {"step": "Ru(Me-amd)* → Ru(CH3NC(CH3)NCH2)* + H*", "rev-vdW-DF2": [-0.43, 0.49, 6.7, 7.3, 7.8], "r²SCAN+rVV10": [-0.6, 0.44, 7.3, 7.8, 8.2], "optB88-vdW": [-0.26, 0.62, 5.3, 6.2, 6.8], "RPBE": [0.19, 1.33, -2.2, 0.0, 1.5], "bonds_at_the_saddle": "C–H 1.46 Å", "log10_prefactor": 11.6}, {"step": "Ru(CH3NC(CH3)NCH2)* → Ru* + CH3NC(CH3)NCH2*", "rev-vdW-DF2": [0.12, 0.8, 3.0, 4.6, 5.7], "r²SCAN+rVV10": [0.13, 0.83, 2.6, 4.2, 5.4], "optB88-vdW": [0.1, 0.75, 3.5, 5.0, 6.0], "RPBE": [0.26, 1.08, 0.0, 2.1, 3.6], "bonds_at_the_saddle": "Ru–N 2.65 Å", "log10_prefactor": 11.6}, {"step": "CH3NC(CH3)NCH2* → CH3NC(CH3)NCH* + H*", "times": "2", "rev-vdW-DF2": [-0.53, 0.07, 13.0, 13.0, 13.1], "r²SCAN+rVV10": [-0.64, 0.06, 13.0, 13.1, 13.1], "optB88-vdW": [-0.51, 0.1, 12.7, 12.8, 12.9], "RPBE": [-0.54, 0.08, 12.9, 13.0, 13.0], "bonds_at_the_saddle": "C–H 1.47 Å", "log10_prefactor": 13.7}, {"step": "CH3NC(CH3)NCH* → CH2NC(CH3)NCH* + H*", "times": "2", "rev-vdW-DF2": [-0.03, 0.68, 6.5, 7.5, 8.3], "r²SCAN+rVV10": [-0.13, 0.66, 6.8, 7.7, 8.4], "optB88-vdW": [0.08, 0.8, 5.3, 6.5, 7.4], "RPBE": [0.26, 0.95, 3.7, 5.2, 6.2], "bonds_at_the_saddle": "C–H 1.50 Å", "log10_prefactor": 13.5}, {"step": "CH2NC(CH3)NCH* → CHNC(CH3)NCH* + H*", "times": "2", "rev-vdW-DF2": [-0.32, 0.22, 12.2, 12.4, 12.6], "r²SCAN+rVV10": [-0.45, 0.19, 12.5, 12.6, 12.7], "optB88-vdW": [-0.21, 11.0, 11.4, 11.7], "RPBE": [-0.29, 0.24, 12.0, 12.2, 12.4], "bonds_at_the_saddle": "C–H 1.50 Å", "log10_prefactor": 14.3}, {"step": "CHNC(CH3)NCH* → CHNC(CH3)NC* + H*", "times": "2", "rev-vdW-DF2": [-0.58, 10.7, 11.1, 11.5], "r²SCAN+rVV10": [-0.69, 0.34, 10.5, 11.0, 11.4], "optB88-vdW": [-0.58, 10.7, 11.2, 11.5], "RPBE": [-0.77, 0.16, 12.5, 12.6, 12.7], "bonds_at_the_saddle": "C–H 1.32 Å", "log10_prefactor": 14.0}, {"step": "CHNC(CH3)NC* → CH3C(N)NC* + CH*", "times": "2", "rev-vdW-DF2": [-0.26, 1.14, 1.7, 3.8, 5.2], "r²SCAN+rVV10": [-0.35, 1.17, 1.5, 3.5, 5.0], "optB88-vdW": [-0.24, 1.13, 1.8, 3.8, 5.3], "RPBE": [-0.18, 1.2, 1.1, 3.3, 4.8], "bonds_at_the_saddle": "N–C 2.00 Å", "log10_prefactor": 13.8}, {"step": "CH3C(N)NC* → CH2C(N)NC* + H*", "times": "2", "rev-vdW-DF2": [0.18, 0.99, 2.7, 4.4, 5.5], "r²SCAN+rVV10": [0.03, 0.88, 3.9, 5.3, 6.4], "optB88-vdW": [0.24, 1.06, 2.0, 3.7, 5.0], "RPBE": [0.42, 1.19, 0.6, 2.6, 4.0], "bonds_at_the_saddle": "C–H 1.55 Å", "log10_prefactor": 13.0}, {"step": "CH2C(N)NC* → CH2CN* + CN*", "times": "2", "rev-vdW-DF2": [-0.05, 0.96, 4.8, 6.5, 7.7], "r²SCAN+rVV10": [-0.19, 1.03, 4.1, 5.9, 7.2], "optB88-vdW": [-0.01, 0.88, 5.6, 7.2, 8.3], "RPBE": [-0.01, 0.87, 5.7, 7.3, 8.4], "bonds_at_the_saddle": "N–C 2.28 Å", "log10_prefactor": 14.9}, {"step": "CH2CN* → CHCN* + H*", "times": "2", "rev-vdW-DF2": [0.22, 0.86, 5.5, 6.9, 7.8], "r²SCAN+rVV10": [0.13, 0.88, 5.3, 6.6, 7.6], "optB88-vdW": [0.31, 0.96, 4.5, 6.0, 7.1], "RPBE": [0.26, 0.87, 5.4, 6.8, 7.7], "bonds_at_the_saddle": "C–H 1.55 Å", "log10_prefactor": 14.4}, {"step": "CHCN* → CN* + CH*", "times": "2", "rev-vdW-DF2": [-0.84, 0.49, 8.3, 9.2, 9.8], "r²SCAN+rVV10": [-1.0, 0.45, 8.7, 9.5, 10.1], "optB88-vdW": [-0.85, 0.5, 8.2, 9.1, 9.7], "RPBE": [-0.83, 0.51, 8.1, 9.0, 9.7], "bonds_at_the_saddle": "C–C 1.84 Å", "log10_prefactor": 13.5}, {"step": "CO* → CO(g)", "times": "2", "rev-vdW-DF2": [2.26, 2.26, -7.7, -3.7, -0.9], "r²SCAN+rVV10": [2.42, 2.42, -9.4, -5.1, -2.1], "optB88-vdW": [2.2, 2.2, -7.1, -3.2, -0.5], "RPBE": [1.9, 1.9, -3.9, -0.5, 1.8], "log10_prefactor": 16.2}, {"step": "CH* → C* + H*", "times": "4", "rev-vdW-DF2": [-0.02, 0.95, 4.3, 5.9, 7.0], "r²SCAN+rVV10": [-0.11, 0.96, 4.2, 5.8, 6.9], "optB88-vdW": [0.02, 1.0, 3.8, 5.5, 6.6], "RPBE": [0.03, 1.01, 3.7, 5.4, 6.6], "bonds_at_the_saddle": "C–H 1.61 Å", "log10_prefactor": 14.3}, {"step": "CN* + H* → HCN*", "times": "4", "rev-vdW-DF2": [-0.16, 0.83, 4.6, 6.2, 7.3], "r²SCAN+rVV10": [-0.06, 0.96, 3.2, 5.0, 6.3], "optB88-vdW": [-0.17, 0.84, 4.5, 6.1, 7.2], "RPBE": [-0.11, 0.78, 5.1, 6.6, 7.6], "bonds_at_the_saddle": "C–H 1.40 Å", "log10_prefactor": 13.5}, {"step": "HCN* → HCN(g)", "times": "4", "rev-vdW-DF2": [2.29, 2.29, -6.7, -2.6, 0.3], "r²SCAN+rVV10": [2.58, 2.58, -9.9, -5.2, -1.9], "optB88-vdW": [2.16, 2.16, -5.3, -1.4, 1.3], "RPBE": [1.48, 1.48, 1.9, 4.6, 6.4], "log10_prefactor": 17.5}, {"step": "2 C* → C2*", "times": "2", "rev-vdW-DF2": [0.73, 1.85, -7.6, -4.2, -1.8], "r²SCAN+rVV10": [0.88, 2.01, -9.4, -5.6, -3.0], "optB88-vdW": [0.63, 1.83, -7.5, -4.1, -1.7], "RPBE": [0.8, 2.12, -10.5, -6.5, -3.8], "bonds_at_the_saddle": "C–C 1.94 Å", "log10_prefactor": 12.0}, {"step": "2 H* → H2*, with no saddle by assumption", "times": "7", "note": "Many starts of H2* fell apart as they relaxed on the learned potential PET-MAD, so the simulation lets it split and rejoin with no saddle, beside any path that has one. DFT didn't test that.", "reaction_energy_eV": {"rev-vdW-DF2": 0.52, "r²SCAN+rVV10": 0.66, "optB88-vdW": 0.5, "RPBE": 0.49}}, {"step": "H2* → H2(g)", "times": "7", "rev-vdW-DF2": [0.78, 0.78, 6.4, 7.8, 8.7], "r²SCAN+rVV10": [0.94, 0.94, 4.7, 6.4, 7.5], "optB88-vdW": [0.69, 0.69, 7.4, 8.6, 9.4], "RPBE": [0.56, 0.56, 8.7, 9.7, 10.4], "log10_prefactor": 14.7}, {"step": "Ru* → Ru(s)", "reaction_energy_eV": {"rev-vdW-DF2": -1.53, "r²SCAN+rVV10": -1.58, "optB88-vdW": -1.46, "RPBE": -1.42}}, {"step": "2 RuAl2(s) → Ru2Al3(s) + Al*", "times": "3/2", "reaction_energy_eV": {"rev-vdW-DF2": -0.12, "r²SCAN+rVV10": -0.09, "optB88-vdW": -0.16, "RPBE": 0.12}}, {"step": "2/3 Ru(s) + Al* → 1/3 Ru2Al3(s)", "times": "3/2", "reaction_energy_eV": {"rev-vdW-DF2": -0.24, "r²SCAN+rVV10": -0.4, "optB88-vdW": -0.22, "RPBE": -0.49}}]}, {"dose": "Al(CH3)2Cl", "sum": "2 Ru2Al3(s) + 3 Al(CH3)2Cl(g) → 4 RuAl2(s) + AlCl3(g) + 3 C2H2(g) + 6 H2(g)", "steps": [{"step": "Al(CH3)2Cl(g) → Al(CH3)2Cl*", "times": "3", "rev-vdW-DF2": [-1.94, 0.0, 4.7, 4.9, 4.8], "r²SCAN+rVV10": [-2.24, 0.0, 4.0, 4.8, 4.8], "optB88-vdW": [-1.89, 0.0, 4.5, 4.9, 4.8], "RPBE": [-0.85, 0.0, 4.9, 4.9, 4.8]}, {"step": "Al(CH3)2Cl* → Al(CH3)2* + Cl*", "times": "2", "note": "Its lowest proposed path had no saddle. Any further barrier is the height of a pose on that path over the lowest one.", "rev-vdW-DF2": [-0.09, 0.0, 13.0, 12.9, 12.8], "r²SCAN+rVV10": [-0.1, 0.0, 13.0, 13.1, 13.1], "optB88-vdW": [-0.02, 0.01, 12.5, 12.4, 12.4], "RPBE": [-0.02, 0.15, 11.0, 11.2, 11.4], "log10_prefactor": 12.9}, {"step": "Al(CH3)2Cl* → Al(CH3)Cl* + CH3*", "rev-vdW-DF2": [-0.22, 0.09, 11.9, 12.0, 12.1], "r²SCAN+rVV10": [-0.26, 0.11, 11.6, 11.8, 11.9], "optB88-vdW": [-0.12, 0.11, 11.6, 11.8, 11.9], "RPBE": [-0.16, 0.12, 11.5, 11.7, 11.8], "bonds_at_the_saddle": "Al–C 2.32 Å", "log10_prefactor": 12.8}, {"step": "Al(CH3)2* → Al(CH3)* + CH3*", "times": "2", "note": "Its lowest proposed path had no saddle. Any further barrier is the height of a pose on that path over the lowest one.", "rev-vdW-DF2": [-0.22, 0.0, 12.2, 12.2, 12.2], "r²SCAN+rVV10": [-0.26, 0.0, 12.2, 12.2, 12.2], "optB88-vdW": [-0.15, 0.0, 12.2, 12.2, 12.2], "RPBE": [-0.13, 0.0, 12.2, 12.2, 12.2], "log10_prefactor": 12.2}, {"step": "Al(CH3)Cl* → AlCl* + CH3*", "rev-vdW-DF2": [-0.1, 0.16, 10.1, 10.4, 10.6], "r²SCAN+rVV10": [-0.15, 0.13, 10.4, 10.6, 10.8], "optB88-vdW": [0.0, 0.19, 9.7, 10.1, 10.3], "RPBE": [0.04, 0.21, 9.6, 9.9, 10.2], "bonds_at_the_saddle": "Al–C 2.29 Å", "log10_prefactor": 11.8}, {"step": "Al(CH3)* → Al* + CH3*", "times": "2", "rev-vdW-DF2": [0.32, 0.88, 2.7, 4.2, 5.3], "r²SCAN+rVV10": [0.97, 1.7, 3.4, 4.7], "optB88-vdW": [0.43, 0.94, 2.0, 3.7, 4.9], "RPBE": [0.76, 1.21, -0.9, 1.3, 2.9], "bonds_at_the_saddle": "Al–C 2.45 Å", "log10_prefactor": 12.0}, {"step": "Ru2Al3(s) + Al* → 2 RuAl2(s)", "times": "2", "reaction_energy_eV": {"rev-vdW-DF2": 0.12, "r²SCAN+rVV10": 0.09, "optB88-vdW": 0.16, "RPBE": -0.12}}, {"step": "AlCl* + Cl* → AlCl2*", "rev-vdW-DF2": [0.18, 0.29, 9.5, 10.1, 10.5], "r²SCAN+rVV10": [0.18, 0.31, 9.4, 9.9, 10.3], "optB88-vdW": [0.12, 0.26, 9.9, 10.4, 10.7], "RPBE": [0.07, 0.24, 10.1, 10.6, 10.9], "bonds_at_the_saddle": "Al–Cl 2.61 Å", "log10_prefactor": 12.6}, {"step": "AlCl2* + Cl* → AlCl3*, with no saddle by assumption", "note": "Many starts of AlCl3* fell apart as they relaxed on the learned potential PET-MAD, so the simulation lets it split and rejoin with no saddle, beside any path that has one. DFT didn't test that.", "reaction_energy_eV": {"rev-vdW-DF2": 0.0, "r²SCAN+rVV10": -0.04, "optB88-vdW": -0.06, "RPBE": -0.02}}, {"step": "AlCl3* → AlCl3(g)", "rev-vdW-DF2": [2.3, 2.3, -7.3, -3.2, -0.4], "r²SCAN+rVV10": [2.6, 2.6, -10.5, -5.9, -2.7], "optB88-vdW": [2.28, 2.28, -7.1, -3.1, -0.3], "RPBE": [1.22, 1.22, 4.2, 6.3, 7.7], "log10_prefactor": 17.0}, {"step": "CH3* → CH2* + H*", "times": "6", "rev-vdW-DF2": [-0.27, 0.3, 10.8, 11.2, 11.5], "r²SCAN+rVV10": [-0.37, 0.31, 10.6, 11.1, 11.4], "optB88-vdW": [-0.24, 10.4, 10.9, 11.2], "RPBE": [-0.24, 0.32, 10.6, 11.1, 11.4], "bonds_at_the_saddle": "C–H 1.59 Å", "log10_prefactor": 13.8}, {"step": "CH2* → CH* + H*", "times": "6", "rev-vdW-DF2": [-0.67, 0.2, 11.9, 12.1, 12.3], "r²SCAN+rVV10": [-0.82, 0.18, 12.1, 12.3, 12.4], "optB88-vdW": [-0.6, 0.26, 11.2, 11.5, 11.8], "RPBE": [-0.61, 0.24, 11.5, 11.7, 12.0], "bonds_at_the_saddle": "C–H 1.40 Å", "log10_prefactor": 13.9}, {"step": "2 CH* → C2H2*", "times": "3", "rev-vdW-DF2": [0.08, 1.38, -2.6, 0.0, 1.8], "r²SCAN+rVV10": [0.22, 1.51, -4.0, -1.2, 0.8], "optB88-vdW": [0.03, 1.34, -2.1, 0.4, 2.2], "RPBE": [0.1, 1.41, -2.9, -0.3, 1.6], "bonds_at_the_saddle": "C–C 2.08 Å", "log10_prefactor": 12.1}, {"step": "C2H2* → C2H2(g)", "times": "3", "rev-vdW-DF2": [3.19, 3.19, -16.3, -10.5, -6.4], "r²SCAN+rVV10": [3.51, 3.51, -19.8, -13.3, -8.8], "optB88-vdW": [3.03, 3.03, -14.6, -9.1, -5.2], "RPBE": [2.44, 2.44, -8.3, -3.9, -0.8], "log10_prefactor": 17.6}, {"step": "2 H* → H2*, with no saddle by assumption", "times": "6", "values": "as above"}, {"step": "H2* → H2(g)", "times": "6", "values": "as above"}]}, {"dose": "H2", "sum": "4 H2(g) + 2 C2* → 2 C2H4(g)", "steps": [{"step": "H2(g) → H2*", "times": "4", "rev-vdW-DF2": [-0.78, 0.0, 5.8, 5.7, 5.7], "r²SCAN+rVV10": [-0.94, 0.0, 5.8, 5.7, 5.7], "optB88-vdW": [-0.69, 0.0, 5.8, 5.7, 5.7], "RPBE": [-0.56, 0.0, 5.8, 5.7, 5.7]}, {"step": "H2* → 2 H*, with no saddle by assumption", "times": "4", "note": "Many starts of H2* fell apart as they relaxed on the learned potential PET-MAD, so the simulation lets it split and rejoin with no saddle, beside any path that has one. DFT didn't test that.", "reaction_energy_eV": {"rev-vdW-DF2": -0.52, "r²SCAN+rVV10": -0.66, "optB88-vdW": -0.5, "RPBE": -0.49}}, {"step": "C2* + H* → CHC*", "times": "2", "rev-vdW-DF2": [-0.3, 0.9, 4.0, 5.7, 6.9], "r²SCAN+rVV10": [-0.21, 0.99, 3.1, 4.9, 6.2], "optB88-vdW": [-0.31, 0.93, 3.7, 5.5, 6.7], "RPBE": [-0.38, 0.82, 4.9, 6.4, 7.5], "bonds_at_the_saddle": "C–H 1.50 Å", "log10_prefactor": 13.6}, {"step": "CHC* + H* → CH2C*", "times": "2", "rev-vdW-DF2": [0.1, 0.86, 5.0, 6.6, 7.7], "r²SCAN+rVV10": [0.23, 0.99, 3.6, 5.5, 6.8], "optB88-vdW": [0.06, 0.86, 5.0, 6.6, 7.8], "RPBE": [-0.09, 0.69, 6.8, 8.1, 9.0], "bonds_at_the_saddle": "C–H 1.54 Å", "log10_prefactor": 14.2}, {"step": "CH2C* + H* → CH2CH*", "times": "2", "rev-vdW-DF2": [0.37, 0.75, 5.0, 6.4, 7.4], "r²SCAN+rVV10": [0.51, 0.86, 3.8, 5.5, 6.6], "optB88-vdW": [0.31, 0.75, 5.0, 6.4, 7.4], "RPBE": [0.34, 0.74, 5.1, 6.5, 7.5], "bonds_at_the_saddle": "C–H 1.38 Å", "log10_prefactor": 13.0}, {"step": "CH2CH* + H* → C2H4*", "times": "2", "rev-vdW-DF2": [0.19, 0.45, 8.2, 9.1, 9.7], "r²SCAN+rVV10": [0.29, 0.55, 7.1, 8.2, 8.9], "optB88-vdW": [0.14, 0.45, 8.2, 9.1, 9.7], "RPBE": [0.13, 0.44, 8.3, 9.2, 9.8], "bonds_at_the_saddle": "C–H 1.58 Å", "log10_prefactor": 13.0}, {"step": "C2H4* → C2H4(g)", "times": "2", "rev-vdW-DF2": [1.37, 1.37, 2.3, 4.8, 6.5], "r²SCAN+rVV10": [1.56, 1.56, 0.3, 3.1, 5.1], "optB88-vdW": [1.26, 1.26, 3.5, 5.8, 7.3], "RPBE": [0.63, 0.63, 10.2, 11.3, 12.0], "log10_prefactor": 16.8}]}]}, "competing_reactions": {"fastest_steps_of_each_reactant_and_ligand": {"Ru(Me-amd)2(CO)2*": [{"step": "Ru(Me-amd)2(CO)2* → Ru(Me-amd)2(CO)* + CO*", "rev-vdW-DF2": [-0.7, 0.16, 11.6, 11.9, 12.1], "r²SCAN+rVV10": [-0.7, 0.19, 11.3, 11.6, 11.9], "optB88-vdW": [-0.69, 0.1, 12.2, 12.4, 12.5], "RPBE": [-0.82, 0.07, 12.5, 12.7, 12.8], "bonds_at_the_saddle": "Ru–C 2.43 Å", "log10_prefactor": 13.3}, {"step": "Ru(Me-amd)2(CO)2* → Ru(CH3NC(CH3)NCH2)(Me-amd)(CO)2* + H*", "values": "as above"}, {"step": "Ru(Me-amd)2(CO)2* → Ru(Me-amd)(CO)2* + Me-amd*", "rev-vdW-DF2": [-0.66, 0.56, 7.3, 8.4, 9.2], "r²SCAN+rVV10": [-0.56, 0.7, 5.8, 7.2, 8.1], "optB88-vdW": [-0.67, 0.47, 8.1, 9.1, 9.8], "RPBE": [-1.34, 0.17, 11.4, 11.8, 12.1], "bonds_at_the_saddle": "Ru–N 2.73 Å", "log10_prefactor": 13.3}, {"step": "Ru(Me-amd)2(CO)2* → Ru(Me-amd)2(CO)2(g)", "rev-vdW-DF2": [4.29, 4.29, -20.0, -12.0, -6.5], "r²SCAN+rVV10": [4.88, 4.88, -26.3, -17.2, -10.9], "optB88-vdW": [4.15, 4.15, -18.5, -10.8, -5.4], "RPBE": [0.65, 0.65, 13.0, 13.1, 13.1], "log10_prefactor": 25.7}], "Al(CH3)2Cl*": [{"step": "Al(CH3)2Cl* → Al(CH3)2* + Cl*", "values": "as above"}, {"step": "Al(CH3)2Cl* → Al(CH3)Cl* + CH3*", "values": "as above"}, {"step": "Al(CH3)2Cl* → Al(CH3)2Cl(g)", "rev-vdW-DF2": [1.94, 1.94, -2.1, 1.4, 3.7], "r²SCAN+rVV10": [2.24, 2.24, -5.3, -1.3, 1.5], "optB88-vdW": [1.89, 1.89, -1.6, 1.8, 4.1], "RPBE": [0.85, 0.85, 9.5, 10.9, 11.9], "log10_prefactor": 18.4}], "H2*": [{"step": "H2* → 2 H*", "rev-vdW-DF2": [-0.52, 0.02, 13.0, 13.1, 13.1], "r²SCAN+rVV10": [-0.66, 0.01, 13.0, 13.1, 13.1], "optB88-vdW": [-0.5, 0.03, 13.0, 13.1, 13.1], "RPBE": [-0.49, 0.02, 13.0, 13.1, 13.1], "bonds_at_the_saddle": "H–H 1.18 Å", "log10_prefactor": 13.2}, {"step": "H2* → H2(g)", "values": "as above"}], "Me-amd*": [{"step": "Me-amd* → CH3NC(CH3)NCH2* + H*", "rev-vdW-DF2": [-0.46, 0.5, 8.5, 9.2, 9.7], "r²SCAN+rVV10": [-0.71, 0.38, 9.7, 10.2, 10.5], "optB88-vdW": [-0.32, 0.58, 7.6, 8.4, 9.0], "RPBE": [-0.13, 0.78, 5.4, 6.7, 7.5], "bonds_at_the_saddle": "C–H 1.50 Å", "log10_prefactor": 13.6}], "CO*": [{"step": "CO* → C* + O*", "rev-vdW-DF2": [-0.01, 1.72, -5.9, -2.8, -0.6], "r²SCAN+rVV10": [-0.24, 1.76, -6.2, -3.1, -0.8], "optB88-vdW": [0.01, 1.74, -6.1, -3.0, -0.8], "RPBE": [0.45, 2.13, -10.2, -6.3, -3.6], "bonds_at_the_saddle": "C–O 1.71 Å", "log10_prefactor": 12.4}, {"step": "CO* → CO(g)", "values": "as above"}], "CH3*": [{"step": "CH3* → CH2* + H*", "values": "as above"}, {"step": "CH3* → CH3(g)", "rev-vdW-DF2": [2.2, 2.2, -6.2, -2.2, 0.5], "r²SCAN+rVV10": [2.17, 2.17, -5.8, -1.9, 0.8], "optB88-vdW": [2.08, 2.08, -4.8, -1.1, 1.5], "RPBE": [1.58, 1.58, 0.4, 3.2, 5.2], "log10_prefactor": 17.1}]}, "the_precursor_alone": {"about": "One dose and purge of the precursor on the clean face at 400 °C, in rev-vdW-DF2's simulation.", "gases_given_off_less_taken_up_per_nm2": {"H2(g)": 18, "HCN(g)": 10, "CO(g)": 5.1, "Ru(Me-amd)2(CO)2(g)": -2.5, "C2H2(g)": 0.021}, "left_on_each_nm2": {"C2*": 4.2, "C*": 1.6, "Al*": 0.15, "Al(Me-amd)*": 0.067}, "one_of_its_routes": "Ru(Me-amd)2(CO)2(g) → Ru(s) + 4 HCN(g) + 2 CO(g) + 7 H2(g) + 2 C2*", "steps": [{"step": "Ru(Me-amd)2(CO)2(g) → Ru(Me-amd)2(CO)2*", "values": "as above"}, {"step": "Ru(Me-amd)2(CO)2* → Ru(Me-amd)2(CO)* + CO*", "values": "as above"}, {"step": "Ru(Me-amd)2(CO)* → Ru(Me-amd)2* + CO*", "rev-vdW-DF2": [-0.77, 0.16, 11.8, 12.1, 12.3], "r²SCAN+rVV10": [-0.74, 0.17, 11.6, 11.9, 12.2], "optB88-vdW": [-0.73, 0.09, 12.5, 12.7, 12.8], "RPBE": [-1.15, 0.0, 13.0, 13.1, 13.1], "bonds_at_the_saddle": "Ru–C 2.43 Å", "log10_prefactor": 13.5}, {"step": "Ru(Me-amd)2* → Ru(CH3NC(CH3)NCH2)(Me-amd)* + H*", "rev-vdW-DF2": [-0.29, 0.61, 7.6, 8.5, 9.1], "r²SCAN+rVV10": [-0.41, 0.55, 8.3, 9.1, 9.6], "optB88-vdW": [-0.2, 0.7, 6.6, 7.7, 8.5], "RPBE": [-0.19, 0.69, 6.8, 7.8, 8.6], "bonds_at_the_saddle": "C–H 1.34 Å", "log10_prefactor": 13.9}, {"step": "Ru(CH3NC(CH3)NCH2)(Me-amd)* → Ru(Me-amd)* + CH3NC(CH3)NCH2*", "rev-vdW-DF2": [0.42, 1.72, -4.3, -1.1, 1.2], "r²SCAN+rVV10": [0.35, 1.77, -4.8, -1.5, 0.8], "optB88-vdW": [0.35, 1.66, -3.5, -0.5, 1.7], "RPBE": [-0.4, 1.61, -3.0, -0.1, 2.0], "bonds_at_the_saddle": "Ru–N 3.08 Å", "log10_prefactor": 14.1}, {"step": "Ru(Me-amd)* → Ru(CH3NC(CH3)NCH2)* + H*", "values": "as above"}, {"step": "Ru(CH3NC(CH3)NCH2)* → Ru* + CH3NC(CH3)NCH2*", "values": "as above"}, {"step": "CH3NC(CH3)NCH2* → CH3NC(CH3)NCH* + H*", "times": "2", "values": "as above"}, {"step": "CH3NC(CH3)NCH* → CH2NC(CH3)NCH* + H*", "times": "2", "values": "as above"}, {"step": "CH2NC(CH3)NCH* → CHNC(CH3)NCH* + H*", "times": "2", "values": "as above"}, {"step": "CHNC(CH3)NCH* → CHNC(CH3)NC* + H*", "times": "2", "values": "as above"}, {"step": "CHNC(CH3)NC* → CH3C(N)NC* + CH*", "times": "2", "values": "as above"}, {"step": "CH3C(N)NC* → CH2C(N)NC* + H*", "times": "2", "values": "as above"}, {"step": "CH2C(N)NC* → CH2CN* + CN*", "times": "2", "values": "as above"}, {"step": "CH2CN* → CHCN* + H*", "times": "2", "values": "as above"}, {"step": "CHCN* → CN* + CH*", "times": "2", "values": "as above"}, {"step": "CO* → CO(g)", "times": "2", "values": "as above"}, {"step": "CH* → C* + H*", "times": "4", "values": "as above"}, {"step": "CN* + H* → HCN*", "times": "4", "values": "as above"}, {"step": "HCN* → HCN(g)", "times": "4", "values": "as above"}, {"step": "2 C* → C2*", "times": "2", "values": "as above"}, {"step": "2 H* → H2*, with no saddle by assumption", "times": "7", "values": "as above"}, {"step": "H2* → H2(g)", "times": "7", "values": "as above"}, {"step": "Ru* → Ru(s)", "values": "as above"}]}, "by_thermodynamics": {"about": "Each reactant's most favourable overall reaction by itself or with the film, whatever its rate, among the calculated solids and this network's gases, by rev-vdW-DF2's free energy at 300 °C.", "Ru(Me-amd)2(CO)2": {"reaction": "16/3 RuAl(s) + Ru(Me-amd)2(CO)2(g) → 2/3 Al2O3(s) + 4 AlN(s) + 19/3 Ru(s) + 11/2 C(s) + 9/2 CH4(g)", "electronic energy, and free energy at 200, 300 and 400 °C with each gas at 1 bar, in eV": {"rev-vdW-DF2": [-15.93, -17.2, -17.38, -17.55], "r²SCAN+rVV10": [-16.79, -18.06, -18.25, -18.41], "optB88-vdW": [-17.0, -18.27, -18.45, -18.62], "RPBE": [-12.39, -13.67, -13.85, -14.01]}, "agreement": "The functionals agree on the sign at 300 °C, where they differ by up to 4.60 eV, or 27% of its mean size."}, "Al(CH3)2Cl": {"reaction": "4/3 RuAl(s) + Al(CH3)2Cl(g) → 2/3 Ru2Al3(s) + 1/3 AlCl3(s) + 1/2 C(s) + 3/2 CH4(g)", "electronic energy, and free energy at 200, 300 and 400 °C with each gas at 1 bar, in eV": {"rev-vdW-DF2": [-1.63, -1.45, -1.41, -1.38], "r²SCAN+rVV10": [-1.81, -1.62, -1.59, -1.55], "optB88-vdW": [-1.58, -1.39, -1.36, -1.32], "RPBE": [-1.16, -0.98, -0.95, -0.91]}, "agreement": "The functionals agree on the sign at 300 °C, where they differ by up to 0.64 eV, or 48% of its mean size."}, "H2": "none"}, "decomposition_in_the_gas": {"method": "Single points in Gaussian bases in our DFT code, on PBE0-D3(BJ) structures, for the single steps that a search with the learned potential OrbMol-v2 found likeliest. Saddles have transition-state theory's rates, and bonds that break without one a ceiling, from rejoining at every collision. The rates are for 10 Pa of the vapour in 100 Pa of N2, and are forward ones alone, so less is lost where the products rejoin. Surfaces, chains and routes of several steps aren't counted, and can be far faster. Against 5 measured rates of silanes' and aluminium alkyls' eliminations at high pressure, the rates were off by a mean factor of 18.1 in ωB97M-V, 19.8 in PBE0-D3(BJ) and 86.0 in r²SCAN-D4. As free-energy barriers, in ωB97M-V, 8 differences between them of over 0.2 eV (0.68 on average) were 29% off, and 100% had the right sign. So ωB97M-V missed our pass mark (tenfold, with differences under 50% off and 85% right in sign). No transition metal's rate was checked, nor the slowing at low pressure. These rates aren't in the simulation.", "Ru(Me-amd)2(CO)2": {"fastest_at_400_°C": "Ru(Me-amd)2(CO)2 → Ru(Me-amd)2(CO) + CO", "log10 of a ceiling on the calculated channels' forward rate per second at 200, 300 and 400 °C": {"ωB97M-V": [0.5, 3.6, 5.7], "PBE0-D3(BJ)": [-1.7, 1.6, 4.0], "r²SCAN-D4": [-1.7, 2.1, 3.8], "ωB97M(2)": [-1.5, 2.0, 4.4], "CCSD(T)": [-0.5, 2.7, 5.0]}}, "Al(CH3)2Cl": {"fastest_at_400_°C": "Al(CH3)2Cl → Al(CH3)Cl + CH3", "doubts": ["Some of these results are doubtful; see the notes after them."], "log10 of a ceiling on the calculated channels' forward rate per second at 200, 300 and 400 °C": {"ωB97M-V": [-21.8, -14.8, -9.9], "PBE0-D3(BJ)": [-19.4, -12.7, -8.2], "r²SCAN-D4": [-18.0, -11.5, -7.2], "ωB97M(2)": [-21.3, -14.4, -9.6], "CCSD(T)": [-20.6, -13.8, -9.1]}, "notes_on_the_results": {"doubts": ["The splitting of Al2(CH3)4Cl2 isn't counted as decomposition. In ωB97M-V, 0.942% of the formula units in 10 Pa are single Al(CH3)2Cl at 100 °C, and 100% at 400 °C. The total lacks their reactions with each other, and the oligomers' own channels."]}}, "H2": {"fastest_at_400_°C": "H2 → 2 H", "log10 of a ceiling on the calculated channels' forward rate per second at 200, 300 and 400 °C": {"ωB97M-V": [-39.8, -31.6, -25.8], "PBE0-D3(BJ)": [-38.0, -30.1, -24.5], "r²SCAN-D4": [-39.4, -31.3, -25.6], "ωB97M(2)": [-39.8, -31.6, -25.8], "CCSD(T)": [-40.2, -31.9, -26.1]}}}}, "simulated_growth": {"about": "Simulated every 25 °C. Growth is the metal's atoms a nm² in the last cycle, and counts from 0.15. It's unlimited, as in chemical vapour deposition, if it's over 30 or if a dose of the precursor by itself still deposits over a quarter as much after 200 to 1,900 s of it, on the shared steps, which lack any traps or routes that this cycle's add. That deposit may then still be changing, by tenfold or more. What one reactant deposits otherwise is named at about that share, and etching is a net loss of the metal. Such rates assume an endless supply of gas. Self-limited growth needn't be saturated, since the cycle may clear the residues that stop a reactant by itself. A window is where growth is self-limited, the metal's share of the deposit is within 9 at.% of the film's, the precursor doesn't go on depositing with its residues, and no foreign solid is named. One is named only if it's favoured at the end of every dose (in unlimited growth, of the precursor's), among the elements and the incomplete set of compounds, nearly all binary, that were calculated. The face also has to hold over one atom a nm² of each of its foreign elements, even if only in whole ligands, so a solid may be favoured within a window too. Of several, the one that gains most for each of its atoms is named, though another may be more stable. All four functionals put every checked deposition from a halide, a carbonyl or RuO4 too far uphill, by about half of its enthalpy's mean size, so a lack of growth, or etching, may be false even where they agree.", "doubt": "As the precursor lands, a ligand already lets go of much of its hold on the metal, so its binding includes that, and its first barriers aren't those of the whole molecule. Whether a search finds such a form is partly chance, and can make similar precursors' binding differ by over 2 eV. The precursor's carbon has no sink in the model's main runs, so any that stays shuts the face, and limits the growth by assumption. A lack of deposition by the precursor alone, or a window's upper end, is therefore no sign that it's stable. In the other limit, if its carbon can also become graphite with no barrier, which may be too easy, the precursor alone first goes on depositing at 200 °C in rev-vdW-DF2. Only bare C atoms and chains become graphite, so any other fragments can jam the face, and delay that by over 100 K. In rev-vdW-DF2 at 350 to 375 °C a dose converts or removes nearly all of the main solid in the one layer within reach, so with a deeper reach it might go on. Whether rev-vdW-DF2 has a window rests on which adsorbates are assumed to crowd each other.", "rev-vdW-DF2": {"outcomes": {"50 to 75 °C": "no growth of RuAl", "100 to 125 °C": "no growth of RuAl, with solid AlN favoured", "150 °C": "no growth of RuAl, with solid Al2O3 favoured", "175 °C": "self-limited growth, off the film's composition, with solid Al2O3 favoured", "200 °C": "self-limited growth, off the film's composition, with solid C favoured", "225 °C": "no growth of RuAl, with solid AlN favoured", "250 to 275 °C": "self-limited growth, off the film's composition, with solid AlN favoured", "300 to 325 °C": "self-limited growth, off the film's composition", "350 to 375 °C": "self-limited growth, off the film's composition; a dose converts or removes nearly all of the main solid within reach, so the amounts may depend on that assumed depth", "400 to 650 °C": "self-limited growth, off the film's composition"}, "°C": [100, 150, 200, 250, 300, 350, 400], "Ru in a cycle": [0.095, 0.077, 0.43, 0.34, 1.7, 2.2, 2.2], "Al in a cycle": [0.031, 0.12, 0.86, 0.67, 3.4, 4.5, 4.5], "Ru from the precursor alone, with no sink for its carbon": [0.011, 0.0084, 0, 0.013, 0, 0, 0], "Ru from the precursor alone, if its residues can form solids, and its carbon graphite, with no barrier": [0.011, 0.014, 0.51, 4.6, 1.8, 3.6, 20], "still_changing_in_the_last_cycle": "100 °C", "earlier_cycles_that_did_grow_where_the_last_doesn't,_if_ten_or_more": {"225 °C": 10}, "C left in broken ligands by its first dose": [4.8, 5.4, 5.2, 6.3, 7.1, 9.6, 10], "at_150_°C_where_the_cycles_give_no_growth": {"left_on_each_nm2": {"Al*": 7.9, "AlHCl*": 3.5, "H*": 3.4, "AlH2Cl*": 2.7}, "most_limiting_step": "None was confirmed. Making H2* → H2(g) ten times faster both ways raises the growth a few cycles later from 0.077 to 0.12, the most of 25 tried that pile up no residue, but that gain fades. Over the last 20 of 200 more cycles the mean growth is 0.1 with that haste, and 0.077 without. No other step was followed so long."}}, "r²SCAN+rVV10": {"outcomes": {"50 to 75 °C": "no growth of RuAl", "100 to 125 °C": "no growth of RuAl, with solid Al2O3 favoured", "150 °C": "no growth of RuAl, with solid AlN favoured", "175 °C": "no growth of RuAl, with solid Al2O3 favoured", "200 °C": "self-limited growth, off the film's composition, with solid Al2O3 favoured", "225 °C": "self-limited growth, off the film's composition, with solid AlN favoured", "250 to 275 °C": "self-limited growth, off the film's composition", "300 °C": "self-limited growth, off the film's composition; a dose converts or removes nearly all of the main solid within reach, so the amounts may depend on that assumed depth", "325 to 575 °C": "self-limited growth, off the film's composition", "600 °C": "self-limited growth, off the film's composition, with solid Al4C3 favoured", "625 to 650 °C": "growth, off the film's composition, with solid Al4C3 favoured; the co-reactant by itself, from the clean face, goes on depositing its own metal"}, "°C": [100, 150, 200, 250, 300, 350, 400], "Ru in a cycle": [0, 0, 0.17, 1.2, 2.3, 2.5, 2.8], "Al in a cycle": [0, 0.021, 0.26, 2.3, 4.6, 5.1, 5.6], "Ru from the precursor alone, with no sink for its carbon": [0.0073, 0, 0.019, 0, 0, 0, 0], "Ru from the precursor alone, if its residues can form solids, and its carbon graphite, with no barrier": [0.0073, 0, 0.1, 1.1, 9.0, 40, 20], "still_changing_in_the_last_cycle": "75 and 150 °C", "earlier_cycles_that_did_grow_where_the_last_doesn't,_if_ten_or_more": {"175 °C": 13}, "C left in broken ligands by its first dose": [4.7, 5.9, 9.8, 8.8, 12, 12, 12], "at_175_°C_where_the_cycles_give_no_growth": {"left_on_each_nm2": {"Al*": 7.9, "H*": 7.9, "AlH2Cl*": 7.2, "CO*": 3.7}}}, "optB88-vdW": {"outcomes": {"50 °C": "no growth of RuAl, with solid Al2O3 favoured", "75 °C": "no growth of RuAl", "100 °C": "no growth of RuAl, with solid Al2O3 favoured", "125 °C": "no growth of RuAl, with solid AlN favoured", "150 to 175 °C": "self-limited growth, off the film's composition, with solid Al2O3 favoured", "200 °C": "self-limited growth, off the film's composition, with solid C favoured", "225 °C": "no growth of RuAl, with solid AlN favoured", "250 °C": "self-limited growth, off the film's composition, with solid AlN favoured", "275 °C": "self-limited growth, off the film's composition, with solid C favoured", "300 °C": "self-limited growth, off the film's composition", "325 to 400 °C": "self-limited growth, off the film's composition; a dose converts or removes nearly all of the main solid within reach, so the amounts may depend on that assumed depth", "425 °C": "self-limited growth, off the film's composition, with solid C favoured; a dose converts or removes nearly all of the main solid within reach, so the amounts may depend on that assumed depth", "450 to 500 °C": "self-limited growth, off the film's composition, with solid Al4C3 favoured", "525 to 600 °C": "self-limited growth, off the film's composition, with solid C favoured"}, "°C": [100, 150, 200, 250, 300, 350, 400], "Ru in a cycle": [0.006, 0.16, 0.59, 0.56, 1.4, 2.7, 2.7], "Al in a cycle": [0.016, 0.24, 0.98, 1.1, 2.9, 5.5, 5.4], "Ru from the precursor alone, with no sink for its carbon": [0, 0.012, 0, 0.016, 0, 0, 0], "Ru from the precursor alone, if its residues can form solids, and its carbon graphite, with no barrier": [0, 0.026, 0.53, 0.26, 1.4, 6.6, 48], "still_changing_in_the_last_cycle": "100 °C", "earlier_cycles_that_did_grow_where_the_last_doesn't,_if_ten_or_more": {"225 °C": 11}, "C left in broken ligands by its first dose": [5.7, 9.3, 5.8, 5.2, 5.7, 10, 11], "at_125_°C_where_the_cycles_give_no_growth": {"left_on_each_nm2": {"Al*": 7.9, "AlHCl*": 3.6, "AlCl*": 2.4, "AlH2Cl*": 2.1}, "most_limiting_step": "H2* → H2(g), in the dose and purge of Ru(Me-amd)2(CO)2. Its barrier on the bare face is 0.69 eV. Made ten times faster both ways, it raises the growth a few cycles later from 0.005 to 0.011, the most of 2 tried that pile up no residue. Over the last 20 of 200 more cycles the mean growth is 0.011 with that haste, and 0.0062 without."}}, "RPBE": {"outcomes": {"50 °C": "no growth of RuAl, with solid C favoured", "75 to 175 °C": "no growth of RuAl, with solid AlN favoured", "200 to 225 °C": "no growth of RuAl", "250 to 450 °C": "no growth of RuAl, with solid C favoured", "475 to 650 °C": "no growth of RuAl"}, "°C": [100, 150, 200, 250, 300, 350, 400], "Ru in a cycle": [0, 0, 0.0051, 0, 0, 0, 0], "Al in a cycle": [0, 0.012, 0.01, 0.0056, 0, 0, 0], "Ru from the precursor alone, with no sink for its carbon": [0, 0, 0, 0, 0, 0, 0], "Ru from the precursor alone, if its residues can form solids, and its carbon graphite, with no barrier": [0, 0, 0, 0.0075, 0, 0, 0], "still_changing_in_the_last_cycle": "150 to 175 and 425 °C", "C left in broken ligands by its first dose": [1.3, 0.54, 0.17, 0.061, 0.023, 0.0087, 0], "at_400_°C_where_the_cycles_give_no_growth": {"left_on_each_nm2": {"Al*": 11, "AlCl*": 7.6, "C*": 3.4}, "most_limiting_step": "CH3* + H* → CH4*, in the dose and purge of H2. Its barrier on the bare face is 0.62 eV. Made ten times faster both ways, it raises the growth a few cycles later from 4.2e-05 to 0.00023, the most of 5 tried that pile up no residue. Over the last 20 of 200 more cycles the mean growth is 0.00023 with that haste, and 4.1e-05 without."}}, "rev-vdW-DF2, if every adsorbate crowds every other": {"50 to 100 °C": "no growth of RuAl, with solid Al2O3 favoured", "125 to 150 °C": "no growth of RuAl, with solid AlN favoured", "175 °C": "no growth of RuAl", "200 to 225 °C": "no growth of RuAl, with solid AlN favoured", "250 °C": "self-limited growth, off the film's composition, with solid AlN favoured", "275 °C": "self-limited growth, with solid AlN favoured", "300 to 325 °C": "self-limited growth; a dose converts or removes nearly all of the main solid within reach, so the amounts may depend on that assumed depth", "350 °C": "self-limited growth", "375 to 650 °C": "self-limited growth; a dose converts or removes nearly all of the main solid within reach, so the amounts may depend on that assumed depth"}, "rev-vdW-DF2, if a metal atom can join or leave the film with one halogen, as at a kink": {"50 to 75 °C": "no growth of RuAl", "100 to 125 °C": "no growth of RuAl, with solid AlN favoured", "150 °C": "no growth of RuAl, with solid Al2O3 favoured", "175 °C": "self-limited growth, off the film's composition, with solid Al2O3 favoured", "200 °C": "self-limited growth, off the film's composition, with solid C favoured", "225 °C": "no growth of RuAl, with solid AlN favoured", "250 to 275 °C": "self-limited growth, off the film's composition, with solid AlN favoured", "300 to 325 °C": "self-limited growth, off the film's composition", "350 to 375 °C": "self-limited growth, off the film's composition; a dose converts or removes nearly all of the main solid within reach, so the amounts may depend on that assumed depth", "400 to 650 °C": "self-limited growth, off the film's composition"}}, "one_simulated_cycle": {"about": "Cycle 5 of rev-vdW-DF2's simulation at 300 °C, on each nm². Only the largest amounts are given.", "doses": [{"dose": "Ru(Me-amd)2(CO)2", "gases_given_off_less_taken_up": {"H2(g)": 9.1, "HCN(g)": 5.6, "CO(g)": 3.4, "Ru(Me-amd)2(CO)2(g)": -1.7, "AlCl3(g)": 0.011, "Al(Me-amd)Cl2(g)": 0.0055}, "left_after_its_purge": {"Al*": 7.9, "AlCl*": 7.8, "C2*": 2.2, "C*": 1.4, "Ru(CH3NC(CH3)NCH2)(Me-amd)*": 0.41, "CHC*": 0.19}, "change_in_solids": {"RuAl2(s)": -3.7, "Ru2Al3(s)": 2.4, "RuAl(s)": 0.11}}, {"dose": "Al(CH3)2Cl", "gases_given_off_less_taken_up": {"H2(g)": 14, "Al(CH3)2Cl(g)": -5.1, "C2H2(g)": 2.7, "AlCl3(g)": 1.6, "HCN(g)": 1.2, "C2H4(g)": 0.043, "AlCl(g)": 0.033}, "left_after_its_purge": {"AlCl*": 8.2, "Al*": 7.9, "C2*": 5.7, "CHC*": 0.27, "C*": 0.21, "Ru(CH3NC(CH3)NCH2)(Me-amd)*": 0.12}, "change_in_solids": {"RuAl2(s)": 5.2, "Ru2Al3(s)": -2.4, "RuAl(s)": -0.11}}, {"dose": "H2", "gases_given_off_less_taken_up": {"H2(g)": -16, "CH4(g)": 5.3, "C2H4(g)": 3.1, "AlCl3(g)": 0.087}, "left_after_its_purge": {"AlCl*": 7.9, "Al*": 7.9, "C*": 1.2}, "change_in_solids": {"RuAl2(s)": 0.087}}]}, "simulated_window_up_to_400_°C": {"rev-vdW-DF2": "none", "r²SCAN+rVV10": "none", "optB88-vdW": "none", "RPBE": "none", "agreement": "No functional has one.", "rev-vdW-DF2, if every adsorbate crowds every other": "300 to 400 °C", "rev-vdW-DF2, if a metal atom can join or leave the film with one halogen, as at a kink": "none", "self-limited growth, without the window's other conditions": {"rev-vdW-DF2": "175 to 200 and 250 to 400 °C", "r²SCAN+rVV10": "200 to 400 °C", "optB88-vdW": "150 to 200 and 250 to 400 °C", "RPBE": "none"}}}